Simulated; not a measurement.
{"formula": "FeCu3Al4", "space_group": "P4/mmm", "property": "altermagnetism and spin splitting", "method": {"name": "r²SCAN", "program": "dft", "known_error": "Its classing of a given order agreed with a second analysis for all 137 antiferromagnets in our tests, so it is as sure as the calculated order and structure."}, "notes": ["In the calculated order, spins are opposed in all of the Fe–Fe pairs at 2.91 Å and in none at 4.12 Å. The real crystal's pattern can be another.", "The remaining notes are on the crystal's structure and ground state.", "r²SCAN puts the magnetic metals Cr, Fe and Co too low in energy beside many of their compounds, so one that has been made can seem unstable, most of all where that element is among its competing phases.", "r²SCAN can give a metal moments that are too large, or that the real one lacks, and can choose the wrong order."], "values": {"is_altermagnet": false, "largest_spin_moment_within_a_sphere_μB": 0.94}, "structure": {"cell": {"a": 2.912, "c": 11.874}, "sites": [["Fe", "1a", 0, 0, 0], ["Cu", "1b", 0, 0, 0.5], ["Cu", "2g", 0, 0, 0.2438], ["Al", "2h", 0.5, 0.5, 0.1122], ["Al", "2h", 0.5, 0.5, 0.3703]], "relaxed_in": "r²SCAN", "starting_structure": "a calculated one from the Alexandria database"}, "ground_state": {"method": "r²SCAN", "program": "dft", "energy_above_hull_meV_per_atom": 27, "magnetic_order": "antiferromagnetic"}, "notes_on_the_results": {"notes": ["It isn't an altermagnet, since a translation takes one spin's atoms to the other's, which makes the two spins' bands the same at every k-point. None of the orders that were searched is one."]}}